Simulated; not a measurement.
{"formula": "MgTi0.5Ge0.5O3", "space_group": "R-3", "property": "random alloy", "of": {"alloy": "MgTi1-xGexO3", "x": 0.5}, "method": {"name": "r²SCAN on a special quasirandom cell of 120 atoms, at 0 K and without the entropy of mixing; the gap is HSE06's without spin–orbit coupling, self-consistent on one k-point, plus what a dense mesh adds in the end members, and with degenerate band edges averaged", "program": "The DFT code, and icet 4.0 for the arrangement"}, "notes": ["The distances are means over each shared site's 6 nearest atoms.", "The formation energy is relative to hcp Mg, ω-Ti (lower in r²SCAN than its usual form), diamond Ge and O₂ molecules."], "caution": "Some of these results are doubtful; see the notes after them.", "values": {"band_gap_eV": 5.3, "band_gap_with_spin_orbit_eV": 5.29, "gap_type": null, "bowing_at_this_x_eV": null, "end_members_gaps_in_this_structure_eV": {"MgTiO3": 5.31, "MgGeO3": 5.94}, "mixing_energy_meV_per_atom": 15.0, "interaction_parameter_eV_per_shared_site": 0.3, "formation_energy_eV_per_atom": -2.777, "density_g_per_cm3": 4.42, "volume_Å3_per_atom": 9.97, "volume_above_vegards_law_percent": 0.1, "mean_nearest_neighbour_distances_Å": {"Ti–O": 1.97, "Ge–O": 1.92}}, "structure": {"cell": {"a": 5.004, "c": 13.792}, "sites": [["Mg", "6c", 0, 0, 0.1433], [{"Ti": 0.5, "Ge": 0.5}, "6c", 0, 0, 0.3513], ["O", "18f", 0.0186, 0.3747, 0.9214]], "relaxed_in": "r²SCAN", "starting_structure": "one between the relaxed MgTiO3 and MgGeO3, both begun in the structure of MgTiO3, which is a measured one from the Crystallography Open Database"}, "ground_state": {"method": "r²SCAN", "program": "dft", "energy_above_hull_meV_per_atom": 20}, "notes_on_the_results": {"notes": ["The conduction bottom has only 8% of its weight at Γ, unlike an end member's, so the gap counts as neither direct nor indirect. It may be narrower in a larger cell.", "The bowing has no value, since a band edge is unlike the end members'. Taken as they stand, the gaps would give 2.21 eV.", "That figure is of the gap at Γ, which is 5.63 eV in MgTiO3 and 6.08 in MgGeO3.", "Among measured and predicted phases the hull is of MgTi2O5 (Cmcm), Mg2GeO4 (Fd-3m) and MgGeO3 (C2/c), and lies 5 meV per atom below the end members in this structure, from which the mixing energy is taken.", "The structure is the supercell's average, in MgTiO3's symmetry, and the atoms lie up to 0.07 Å from its sites. A learned potential took the relaxation's first steps, and DFT finished it."], "on_the_method": {"known_error": "In our tests on 35 oxides of early transition metals to which it gave over 4 eV, HSE06's gap was always wider than the measured one, mostly an edge of absorption, by 1.0 eV on average."}}, "run_times": {"this_property": ["r²SCAN single point, 7 runs (10 atoms): from 6 s to 10 s (both of those: 432 k-points) on 4 vCPUs (AMD EPYC), summing to 61 s.", "r²SCAN relaxation, 4 runs (10 atoms): from 4 s to 11 s (both of those: 98 k-points, 6 steps) on 4 vCPUs, summing to 30 s.", "r²SCAN relaxation (120 atoms, 2×2×2 k-mesh, 4 steps): 58 s on 16 vCPUs (AMD EPYC).", "r²SCAN single point with band energies, 7 runs (10 atoms): from 5 s (98 k-points, bands at 92 k-points) to 13 s (98 k-points, bands at 30 k-points) on 4 vCPUs, summing to 54 s.", "r²SCAN single point with band energies (120 atoms, 1 k-point, bands at 13 k-points): 51 s on 16 vCPUs (AMD EPYC).", "The learned potential PET-MAD, first guess at the structure, which DFT may not use (10 atoms): 11 s on 4 vCPUs (AMD EPYC).", "The learned potential PET-MAD, relaxations of the shaken end members, with the choice of their supercell (120 atoms): 35 s on 4 vCPUs (Intel Xeon).", "HSE06 single point with band energies, 4 runs (10 atoms, bands at 5 k-points): from 10 s to 16 s (both of those: 4×4×4 k-mesh) on 16 vCPUs (AMD EPYC), summing to 54 s.", "icet and the learned potential PET-MAD, search for a special quasirandom structure, and its relaxation to start DFT from (120 atoms): 35 s on 4 vCPUs (Intel Xeon).", "r²SCAN+SOC single point with band energies, 2 runs (10 atoms, 12 k-points, bands at 5 k-points): 9 s each on 4 vCPUs (AMD EPYC).", "HSE06 single point with unfolded bands (120 atoms, 1 k-point, bands at 5 k-points): 32 min on 16 vCPUs (AMD EPYC).", "Together these used 9.6 vCPU-hours.", "Its runs, timed or not, include those on its pure end members."]}}